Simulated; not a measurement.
{"formula": "C6H14F2MoN2O4", "space_group": "C2/c", "property": "band gap", "method": {"name": "HSE06, without phonons or spin–orbit coupling, but for the values that name the coupling", "program": "dft", "known_error": "In our tests on crystals of molecules or rare-gas atoms, HSE06's gap was 2 to 4.6 eV narrower than our G₀W₀'s and 3.8 narrower than one measured band gap, though 0.3 above one edge of absorption."}, "notes": ["Coordinates of k are in the reciprocal axes of the conventional cell."], "structure": {"cell": {"a": 12.026, "b": 7.845, "c": 11.356, "beta": 100.54}, "sites": [["N", "8f", 0.1314, 0.0902, 0.0301], ["H", "8f", 0.076, 0.3371, 0.0169], ["H", "8f", 0.1245, 0.2148, 0.1916], ["H", "8f", 0.0919, 0.0075, 0.6887], ["H", "8f", 0.1503, 0.1728, 0.5318], ["H", "8f", 0.1005, 0.0834, 0.3882], ["H", "8f", 0.2336, 0.0609, 0.1989], ["H", "8f", 0.255, 0.4376, 0.5442], ["Mo", "4e", 0, 0.5473, 0.25], ["C", "8f", 0.0955, 0.2258, 0.9661], ["C", "8f", 0.1461, 0.0902, 0.1601], ["C", "8f", 0.1586, 0.0665, 0.4726], ["O", "8f", 0.0814, 0.4145, 0.3487], ["O", "8f", 0.0834, 0.2289, 0.8537], ["F", "8f", 0.1092, 0.3981, 0.654]], "relaxed_in": "r²SCAN+rVV10", "starting_structure": "a measured one from the Crystallography Open Database"}, "values": {"band_gap_eV": 4.36, "gap_type": "direct", "valence_top_at": "Γ", "conduction_bottom_at": "Γ", "least_direct_gap_eV": 4.36, "band_gap_with_spin_orbit_eV": 4.35}, "ground_state": {"method": "r²SCAN+rVV10", "program": "dft", "energy_above_hull_meV_per_atom": 162, "band_gap_eV": 3.33, "magnetic_order": "none"}, "notes_on_the_results": {"notes": ["The conduction bands are as low at the zone-boundary point k = (0.5, 0.5, 0), to within 0.01 eV.", "The gap with spin–orbit coupling is HSE06's, less the 0.01 eV that the coupling takes from the gap in r²SCAN on this structure.", "The remaining notes are on the crystal's structure and ground state.", "Its volume ends 6% smaller than in the measured structure from which it began. The calculation leaves out thermal and zero-point expansion."]}, "run_times": {"this_property": ["HSE06 single point with band energies (58 atoms, 16 k-points, bands at 4 k-points): 28 s on 16 vCPUs (AMD EPYC).", "r²SCAN single point, 2 runs (58 atoms): 6 s (18 k-points) and 10 s (72 k-points) on 16 vCPUs (AMD EPYC).", "r²SCAN single point with band energies, 2 runs (58 atoms, 18 k-points): 9 s (bands at 22 k-points) and 15 s (bands at 55 k-points) on 16 vCPUs (AMD EPYC).", "r²SCAN+SOC single point with band energies (58 atoms, 18 k-points, with a search for the band edges over many further k-points): 24 s on 16 vCPUs (Intel Xeon).", "Together these used 25 vCPU-minutes.", "Of these, the runs added for a study of the band edges with spin–orbit coupling (methods run: r²SCAN, r²SCAN+SOC) used 17 vCPU-minutes.", "A calculation may also rest on runs that weren't added for it."]}}